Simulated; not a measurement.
{"formula": "Ba6SnNb4O18", "space_group": "R-3m", "property": "Seebeck coefficient against doping and temperature", "of": {"carriers": "electrons"}, "method": {"name": "Boltzmann equation at a constant relaxation time, on r²SCAN's bands with spin–orbit coupling", "program": "The DFT code and BoltzTraP2 26.3.1", "known_error": "In our only tests with gaps over 1 eV in r²SCAN, on three oxides and TiCoSb, whose gaps reach 2.2 eV, it fell short of all 14 measured coefficients, typically by a third. Our checks add no k-points between the lines that a note describes, so a value can occasionally be off by several times what they show, above all where many bands cross near an edge, as in a supercell."}, "notes": ["Each mass is that of one parabolic band with as many electrons and the same conductivity or Seebeck coefficient.", "While one sign of carrier conducts, the coefficient depends on how the relaxation time changes with energy, and not on its length. The second set of values has scattering in proportion to the density of states, which in doped crystals missed measurements by more, nearly always falling short, and sometimes had the wrong sign.", "Doping only moves the Fermi level in the static crystal's bands, which is crude at 10²¹ per cm³. Phonon drag and polarons are left out, and whether the crystal can be so doped or so heated isn't calculated.", "The remaining notes are on the crystal's structure and ground state.", "In a wide-gap oxide of Ti, V, Nb, Ta, Mo or W, the gap in r²SCAN is typically 0 to 15% below the measured edge of absorption, by our tests."], "caution": "Some of these results are doubtful; see the notes after them.", "structure": {"cell": {"a": 5.816, "c": 42.607}, "sites": [["Ba", "6c", 0, 0, 0.086], ["Ba", "6c", 0, 0, 0.1864], ["Ba", "6c", 0, 0, 0.3614], ["Sn", "3a", 0, 0, 0], ["Nb", "6c", 0, 0, 0.2762], ["Nb", "6c", 0, 0, 0.4492], ["O", "18h", 0.1635, 0.8365, 0.6944], ["O", "18h", 0.1636, 0.8364, 0.2521], ["O", "18h", 0.1634, 0.8366, 0.5313]], "relaxed_in": "r²SCAN", "starting_structure": "a calculated one from the Materials Cloud three-dimensional crystals database, as copied in the data set Massive Atomic Diversity"}, "values": {"net_doping_per_cm3": [1e+18, 1e+19, 1e+20, 1e+21], "seebeck_coefficient_microvolt_per_K": {"300 K": [-751, -553, -358, -168], "600 K": [-816, -618, -420, -222], "900 K": [-844, -645, -446, -247]}, "seebeck_coefficient_with_scattering_by_density_of_states_microvolt_per_K": {"300 K": [-634, -437, -252, -135], "600 K": [-777, -579, -383, -202], "900 K": [-830, -632, -434, -241]}, "seebeck_coefficient_by_axis_microvolt_per_K": {"a": {"300 K": [-754, -556, -360, -170], "600 K": [-818, -619, -421, -223], "900 K": [-844, -646, -447, -248]}, "c": {"300 K": [-666, -468, -274, -84], "600 K": [-732, -533, -335, -136], "900 K": [-764, -565, -367, -167]}}, "conductivity_over_relaxation_time_1e18_per_ohm_m_s": {"300 K": [0.0085, 0.085, 0.84, 8.1], "600 K": [0.0078, 0.078, 0.78, 7.6], "900 K": [0.0072, 0.072, 0.72, 7.1]}, "conductivity_over_relaxation_time_by_axis_1e18_per_ohm_m_s": {"a": {"300 K": [0.012, 0.12, 1.2, 12], "600 K": [0.011, 0.11, 1.1, 11], "900 K": [0.011, 0.11, 1.1, 11]}, "c": {"300 K": [0.0008, 0.0079, 0.074, 0.48], "600 K": [0.00037, 0.0037, 0.036, 0.28], "900 K": [0.00023, 0.0023, 0.023, 0.19]}}, "fermi_level_above_the_conduction_band_bottom_eV": {"300 K": [-0.15, -0.09, -0.02, 0.05], "600 K": [-0.36, -0.24, -0.12, 0.01], "900 K": [-0.59, -0.41, -0.23, -0.04]}, "conductivity_mass_in_electron_masses": {"300 K": [3.3, 3.3, 3.4, 3.5], "600 K": [3.6, 3.6, 3.6, 3.7], "900 K": [3.9, 3.9, 3.9, 4.0]}, "seebeck_mass_in_electron_masses": {"300 K": [7.3, 7.4, 7.5, 7.2], "600 K": [6.1, 6.1, 6.1, 5.8], "900 K": [5.0, 5.0, 5.0, 4.8]}, "highest_power_factor_over_relaxation_time_1e10_W_per_m_K2_s": {"300 K": 23, "600 K": 37, "900 K": 43}, "doping_at_that_power_factor_per_cm3": {"300 K": 1e+21, "600 K": 1e+21, "900 K": 1e+21}, "seebeck_coefficient_at_that_power_factor_microvolt_per_K": {"300 K": -171, "600 K": -222, "900 K": -247}, "gap_of_these_bands_eV": 3.75}, "ground_state": {"method": "r²SCAN", "program": "dft", "energy_above_hull_meV_per_atom": 0, "magnetic_order": "none"}, "notes_on_the_results": {"notes": ["The bands have a gap of 3.75 eV, against a gap of 3.77 eV without spin–orbit coupling.", "The sums count the calculated bands' states within 1.2 eV of the band edges, with BoltzTraP2's limit on the Fermi function's argument (fd._FD_XMAX) set to 60. For the second set, our script finds the mean squared velocity at each energy in bins of 0.005 meV, on up to eight randomly shifted k-meshes.", "BoltzTraP2 interpolated the bands from 529 k-points that symmetry leaves distinct, and misses further points near the edges by about 1 meV. The crystal's lattice planes lie up to 14.2 Å apart, so each k-point near a band edge was put on a line of 16 across the zone, at right angles to those planes. As a check, the sums were repeated with lines of half as many, and with a Fourier series that is smoother from one line to the next, each time with other random shifts. That changes the given tables of Seebeck coefficients and conductivities by 1% or less, with a coefficient's size taken as at least 86 μV/K and at most 500.", "The values without an axis are for grains of all orientations side by side. It can conduct under 5% as well along c as it does at best, so the coefficient there is of little use.", "The highest power factor is sought among the dopings of 10¹⁷ to 10²¹ per cm³ that give the coefficient the carriers' own sign, and leave the Fermi level within 0.5 eV of the gap. At 600 and 900 K it is still rising at one of those limits."]}, "run_times": {"this_property": ["r²SCAN+SOC single point with band energies, 2 runs (29 atoms, 32 k-points): 26 s (bands at 14 k-points) and 78 s (bands at 75 k-points) on 16 vCPUs (AMD EPYC).", "r²SCAN+SOC single point with band energies, 3 runs (29 atoms, 32 k-points): from 2.1 min (bands at 157 k-points) to 9.0 min (bands at 156 k-points) on 16 vCPUs (Intel Xeon), summing to 17 min.", "BoltzTraP2, band interpolation and Boltzmann transport, 3 runs (29 atoms, 30 bands): from 53 s (269 irreducible k-points) to 72 s (529 irreducible k-points) on 4 vCPUs (AMD EPYC), summing to 3.2 min.", "Together these used 5.1 vCPU-hours."]}}